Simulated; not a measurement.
{"material": "amorphous Al₂O₃", "defect": "Ce in place of Al", "method": "These results are calculated by density functional theory, in the hybrid HSE06 unless a key names another functional. The film is modelled by 6 periodic cells, with no surface, which were chosen from 8 for a low energy and a wide gap. First the learned potential PET-MAD-S 1.6 quenched them from the melt at about 60 K/ps, with springs to keep hot anions from pairing. r²SCAN then aged each by keeping whichever of over 100 local disturbances lowered it, and r²SCAN+rVV10 relaxed it to zero stress. Plain r²SCAN then relaxed its atoms once more. Each site is a random Al atom of a cell. The film only relaxes about the defect, and isn't melted or annealed with it, so an impurity that was there during growth may be bonded otherwise. Our plane-wave PAW DFT code relaxed each charge at fixed volume and spin, first in r²SCAN (500 eV) from distorted starts and from the neighbouring charges' structures, and then in HSE06 (450 eV) from the best of those, at the k-point (¼, ¼, ¼), with Γ too for the band edges. Spin–orbit coupling and zero-point motion are left out. Charged cells have Kumagai and Oba's correction, and vertical levels that of Gake et al., both in our own code, with the film's dielectric constants from perturbation theory in r²SCAN, at Γ in one to three of its cells.", "known_error": "In our tests, mostly on vacancies, H and main-group guests in oxides and nitrides, a site's thermodynamic level in HSE06 moved by 0.05 eV in VASP at the same structures (root mean square), by 0.2 in a cell four times as large, and by 0.2 with 60% more starts, which moved a mean of six sites by 0.1. Most hardly moved, and a few by 1 eV or more. Those starts moved HSE06's vertical levels by 0.4 eV, and formation energies in both HSE06 and r²SCAN by 0.2, apart from two sites in Si₃N₄. Where we compared them, HSE06's gaps of such cells lay from about 1.5 eV under measured ones (SiO₂ and AlN) to about 1 over (Nb₂O₅), so whether a level near an edge is in a real film's gap isn't settled.", "check_against_measurements": "In HSE06, eleven vertical levels in amorphous oxides were 0.9 eV from measured absorption, photoemission and detrapping energies (root mean square), which misses our bar of 0.6, though an absorption also has the attraction that these leave out. The error in a change was 1.2 eV, against 2.1 for predicting none. HSE06's thermodynamic levels in two silicate glasses failed against redox potentials in melts: under 80% of pairs were in order, and changes were worse than predicting none. A melt compensates each charge and these cells don't, and the errors follow the defect's charge, by about 1 eV for each unit.", "definitions": "A level is the Fermi level at which two relaxed charges are equal in energy, whatever barrier lies between them. A vertical level keeps the atoms of its first charge, and has no attraction between electron and hole. Each method's edges are its own highest filled and lowest empty levels of the same cell with nothing added. They can be tail states, and they and the film's own traps can lie on the miscoordinated atoms that a fast quench leaves. U is the level at which a charge gains an electron less that at which it loses one. It is given only at sites where every carrier is on or beside the defect, and the spin on the Ce changes in both steps with no bond between anions made or broken, so its mean needn't be the difference of the mean levels. A carrier counts as spread if under about half of it lies in a sphere of 15 atoms' volume. So small a cell can't hold a shallow, hydrogen-like state. A state with no unpaired electron is spin-restricted. Each method has its own state of each charge, which is the lowest that it found, except that one with a spread carrier has to be 0.7 eV lower to count, and one with a carrier trapped elsewhere 0.5 eV. Charges that weren't tried can be lower, as the film itself can trap further carriers. A bond is any contact within 0.45 Å of the covalent radii's sum that no third atom bridges at over 80°. Formation energies have the Fermi level at the method's own valence edge, and exchange atoms with fcc Ce and fcc Al. They leave out what the glass itself gained, where undoing the defect shows a gain. If the Ce held all the change, its formal valence would be the charge plus 3. An atom's spin or share is that in its Voronoi cell.", "charges_tried": ["+1", "0", "−1"], "site": "3 of 6", "place_angstrom": [7.89, 6.03, 0.9], "bonds_of_the_Al_that_was_there_in_r2scan": "O at 1.78, O at 1.79, O at 1.87, O at 1.92, O at 2.00 Å", "the_host_cells_atoms_by_number_of_bonds_in_r2scan": {"Al": {"4": 24, "5": 19, "6": 1}, "O": {"2": 4, "3": 59, "4": 3}}, "structure_before_relaxing_made_from_the_r2scan_host": {"lattice_angstrom": [[10.36, -0.039, 0.271], [-0.034, 10.699, -0.003], [0.277, 0.0, 10.578]], "positions_angstrom": {"Al1": [6.64, 3.49, 2.89], "Al2": [4.87, 0.6, 7.61], "Al3": [2.27, 4.06, 1.76], "Al4": [3.29, 3.56, 9.6], "Al5": [0.26, 8.84, 6.88], "Al6": [3.86, 2.22, 3.16], "Al7": [3.17, 7.87, 3.93], "Al8": [5.97, -0.2, 2.23], "Al9": [10.06, 8.43, 10.14], "Al10": [8.07, 2.17, 9.55], "Al11": [4.71, -0.04, 4.65], "Al12": [8.14, 10.13, 8.16], "Al13": [0.46, 6.26, 5.13], "Al14": [3.46, 5.35, 4.43], "Al15": [5.37, 5.02, 0.51], "Al16": [1.55, 4.8, 7.58], "Al17": [7.13, 4.72, 5.48], "Al18": [10.1, 0.79, 10.67], "Al19": [1.89, 7.46, 0.78], "Al20": [8.29, 7.27, 4.02], "Al21": [7.85, 9.95, 4.78], "Al22": [5.95, 6.98, 3.01], "Al23": [2.87, 0.37, 9.79], "Al24": [0.23, 5.87, 2.11], "Al25": [1.54, 1.74, 7.71], "Al26": [4.91, 2.13, 0.48], "Al27": [2.73, 7.64, 8.69], "Al28": [6.01, 8.45, 6.64], "Al29": [8.56, 1.35, 2.71], "Al30": [9.77, 3.57, 4.16], "Al31": [2.48, 9.98, 6.29], "Al32": [5.62, 10.11, 9.77], "Al33": [0.95, 1.42, 2.79], "Al34": [4.57, 7.96, 0.97], "Al35": [2.71, 10.08, 2.18], "Al36": [9.54, 3.67, 7.27], "Al37": [4.51, 5.61, 7.4], "Al38": [10.14, 9.27, 2.44], "Al39": [4.81, 3.06, 5.75], "Al40": [7.15, 7.49, 9.43], "Al41": [9.93, 0.85, 5.75], "Al42": [10.46, 4.06, 10.46], "Al43": [6.22, 3.58, 8.28], "O44": [9.73, 6.1, 3.99], "O45": [8.01, 3.18, 8.09], "O46": [0.76, 10.31, 5.93], "O47": [9.71, 9.16, 8.56], "O48": [5.12, 10.07, 6.33], "O49": [7.03, 6.0, 4.34], "O50": [5.39, 2.39, 2.24], "O51": [5.5, 8.72, 2.36], "O52": [8.98, 8.91, 3.73], "O53": [2.1, 6.56, 4.51], "O54": [1.24, 0.91, 9.28], "O55": [1.8, 3.81, 10.6], "O56": [6.08, 3.57, 4.6], "O57": [1.96, 5.85, 1.54], "O58": [8.75, 4.0, 5.64], "O59": [3.99, 3.88, 0.65], "O60": [2.33, 10.07, 0.54], "O61": [8.89, 0.64, 4.27], "O62": [9.52, 5.29, 1.0], "O63": [4.83, 7.33, 7.3], "O64": [8.72, 0.54, 9.47], "O65": [9.81, 9.76, 0.74], "O66": [3.24, 9.4, 4.8], "O67": [7.5, 0.5, 1.72], "O68": [6.82, 5.84, 10.0], "O69": [4.52, 6.76, 4.11], "O70": [0.61, 4.18, 2.72], "O71": [6.48, 0.24, 8.48], "O72": [6.27, 4.9, 6.99], "O73": [6.35, -0.06, 4.04], "O74": [3.4, 4.04, 3.31], "O75": [10.36, 2.04, 7.15], "O76": [5.26, 6.37, 12.15], "O77": [8.5, 10.51, 6.46], "O78": [2.94, 0.8, 7.09], "O79": [3.82, 1.87, 9.85], "O80": [7.62, 7.09, 2.31], "O81": [2.41, 2.12, 2.14], "O82": [4.13, 1.72, 4.85], "O83": [1.13, 10.33, 2.92], "O84": [2.72, 6.01, 7.96], "O85": [10.08, 7.45, 6.29], "O86": [6.79, 4.61, 1.56], "O87": [3.88, 4.59, 5.97], "O88": [6.04, 8.53, 10.32], "O89": [5.19, 0.34, 0.63], "O90": [4.09, 0.24, 2.92], "O91": [7.08, 8.35, 5.21], "O92": [0.41, 2.14, 4.32], "O93": [2.04, 8.68, 7.39], "O94": [2.98, 8.29, 2.2], "O95": [10.09, 1.34, 1.84], "O96": [8.33, 3.04, 3.17], "O97": [6.45, 2.78, 9.97], "O98": [4.09, 10.17, 8.88], "O99": [7.21, 8.49, 7.98], "O100": [10.36, 4.52, 8.72], "O101": [8.67, 7.4, 10.3], "O102": [3.35, 7.56, -0.3], "O103": [0.7, 4.76, 6.04], "O104": [5.34, 2.32, 7.24], "O105": [2.33, 3.29, 8.04], "O106": [1.25, 7.65, 9.76], "O107": [4.68, 4.48, 8.83], "O108": [9.48, 2.62, 10.47], "O109": [10.73, 7.66, 2.03], "Ce110": [7.89, 6.03, 0.9]}}, "gap_in_hse06_ev": 5.53, "gap_in_r2scan_ev": 4.41, "levels": [{"charges": "+1/0", "above_valence_edge_in_hse06_ev": 2.66, "below_conduction_edge_in_hse06_ev": 2.87, "above_valence_edge_in_r2scan_ev": 2.17}, {"charges": "0/−1", "above_valence_edge_in_hse06_ev": 5.81, "below_conduction_edge_in_hse06_ev": -0.29, "above_valence_edge_in_r2scan_ev": 4.87, "notes_on_hse06": ["Here it lies above the conduction edge, so charge −1 is at best metastable.", "Here a carrier lies mainly on the film's atoms beyond the defect's first neighbours at charge −1, in a trap that the film has anyway or that the defect made."]}], "vertical_levels": [{"from_charge": "+1", "to_charge": "0", "above_valence_edge_in_hse06_ev": 4.03, "below_conduction_edge_in_hse06_ev": 1.5}, {"from_charge": "0", "to_charge": "+1", "above_valence_edge_in_hse06_ev": 1.32, "below_conduction_edge_in_hse06_ev": 4.21}], "states_in_hse06": [{"charge": "+1", "unpaired_electrons": 0, "lowest_of_the_charges_tried_at_fermi_levels": "below 2.66 eV", "formation_energy_in_r2scan_ev": -2.07, "correction_included_in_hse06_ev": 0.49, "bonds_of_the_added_Ce": "O at 2.11, O at 2.14, O at 2.16, O at 2.18, O at 2.38, O at 2.49 Å", "unpaired_electrons_tried_in_either_method": [0], "starts": {"HSE06": 1, "r²SCAN": 8}, "largest_force_ev_per_angstrom": 0.023, "relaxed_positions_of_atoms_that_moved_over_0.15_angstrom": {"Al5": [0.26, 8.88, 6.72], "Al8": [5.95, 0.03, 2.23], "Al13": [0.61, 6.2, 5.12], "Al14": [3.62, 5.38, 4.38], "Al15": [5.22, 5.01, 0.19], "Al17": [7.3, 4.78, 5.66], "Al20": [8.66, 7.23, 4.58], "Al22": [6.07, 7.72, 3.57], "Al24": [0.38, 5.82, 2.13], "Al39": [4.98, 3.26, 5.81], "Al40": [7.07, 7.49, 9.21], "O44": [9.86, 5.87, 4.02], "O47": [9.71, 9.15, 8.41], "O49": [7.78, 6.37, 5.79], "O51": [5.65, 8.86, 2.28], "O56": [6.15, 3.94, 4.51], "O58": [8.78, 3.78, 5.66], "O67": [7.5, 0.64, 1.65], "O68": [6.76, 5.83, 9.69], "O72": [6.08, 4.63, 6.94], "O73": [6.36, 0.15, 4.01], "O76": [5.49, 6.38, 11.9], "O80": [7.47, 6.75, 3.19], "O82": [4.29, 1.87, 4.88], "O85": [10.16, 7.61, 5.87], "O86": [6.63, 4.38, 1.35], "O91": [6.68, 8.57, 5.03], "O99": [7.19, 8.57, 7.83], "O101": [8.59, 7.57, 10.16], "Ce110": [7.69, 6.18, 1.13]}}, {"charge": "0", "unpaired_electrons": 1, "carriers": "on or beside the defect", "lowest_of_the_charges_tried_at_fermi_levels": "above 2.66 eV", "formation_energy_in_r2scan_ev": 0.11, "bonds_of_the_added_Ce": "O at 2.24, O at 2.24, O at 2.26, O at 2.27, O at 2.58, O at 2.61 Å", "atoms_with_most_spin": [{"atom": "Ce110", "spin": 0.99}], "unpaired_electrons_tried_in_either_method": [1], "starts": {"HSE06": 1, "r²SCAN": 10}, "largest_force_ev_per_angstrom": 0.027, "relaxed_positions_of_atoms_that_moved_over_0.15_angstrom": {"Al5": [0.3, 8.9, 6.71], "Al8": [5.95, 0.01, 2.24], "Al9": [10.08, 8.52, 9.98], "Al14": [3.6, 5.37, 4.37], "Al15": [5.3, 5.03, 0.33], "Al17": [7.32, 4.81, 5.66], "Al20": [8.62, 7.2, 4.63], "Al22": [6.04, 7.68, 3.62], "Al24": [0.41, 5.81, 2.13], "Al28": [5.84, 8.52, 6.67], "Al39": [5.0, 3.27, 5.8], "Al40": [7.09, 7.46, 9.23], "O44": [9.85, 5.86, 4.01], "O47": [9.74, 9.2, 8.38], "O48": [4.97, 10.13, 6.36], "O49": [7.95, 6.34, 5.98], "O51": [5.67, 8.84, 2.32], "O52": [8.87, 8.81, 3.73], "O56": [6.17, 3.94, 4.52], "O58": [8.78, 3.77, 5.63], "O62": [9.74, 5.26, 1.03], "O68": [6.66, 5.82, 9.69], "O69": [4.57, 6.89, 4.19], "O70": [0.75, 4.1, 2.7], "O72": [6.07, 4.66, 6.91], "O73": [6.36, 0.13, 4.04], "O76": [5.44, 6.38, 12.02], "O80": [7.37, 6.61, 3.43], "O82": [4.29, 1.88, 4.88], "O85": [10.21, 7.66, 5.83], "O86": [6.63, 4.36, 1.37], "O91": [6.67, 8.54, 5.09], "O99": [7.15, 8.57, 7.86], "O101": [8.64, 7.57, 10.04], "Ce110": [7.76, 6.29, 1.24]}}, {"charge": "−1", "unpaired_electrons": 2, "carriers": "some trapped elsewhere in the film", "formation_energy_in_r2scan_ev": 4.98, "correction_included_in_hse06_ev": -0.11, "bonds_of_the_added_Ce": "O at 2.24, O at 2.25, O at 2.25, O at 2.28, O at 2.61, O at 2.63 Å", "atoms_with_most_spin": [{"atom": "Ce110", "spin": 0.99}, {"atom": "Al7", "spin": 0.41, "from_the_added_atom_angstrom": 5.9, "bonds": "O at 1.84, O at 1.85, O at 1.86, O at 1.88 Å"}], "unpaired_electrons_tried_in_either_method": [2], "starts": {"HSE06": 2, "r²SCAN": 16}, "largest_force_ev_per_angstrom": 0.029, "relaxed_positions_of_atoms_that_moved_over_0.15_angstrom": {"Al5": [0.29, 8.85, 6.69], "Al7": [2.85, 7.91, 4.05], "Al8": [5.95, 0.01, 2.23], "Al9": [10.07, 8.53, 9.99], "Al11": [4.75, 0.09, 4.7], "Al14": [3.58, 5.36, 4.34], "Al15": [5.31, 5.04, 0.37], "Al17": [7.3, 4.77, 5.66], "Al20": [8.52, 7.19, 4.67], "Al22": [5.92, 7.67, 3.63], "Al24": [0.41, 5.79, 2.16], "Al28": [5.86, 8.51, 6.67], "Al39": [4.98, 3.26, 5.81], "Al40": [7.07, 7.46, 9.25], "O44": [9.76, 5.81, 4.01], "O47": [9.75, 9.18, 8.37], "O49": [7.86, 6.31, 6.01], "O51": [5.66, 8.85, 2.33], "O52": [8.85, 8.77, 3.73], "O53": [2.07, 6.26, 4.3], "O56": [6.16, 3.91, 4.52], "O58": [8.76, 3.73, 5.64], "O61": [8.97, 0.56, 4.14], "O62": [9.72, 5.24, 1.05], "O66": [3.37, 9.53, 4.79], "O68": [6.65, 5.83, 9.72], "O69": [4.43, 6.95, 4.24], "O70": [0.74, 4.08, 2.7], "O72": [6.04, 4.63, 6.91], "O73": [6.38, 0.13, 4.02], "O74": [3.55, 4.05, 3.22], "O76": [5.43, 6.4, 12.06], "O80": [7.26, 6.59, 3.47], "O82": [4.3, 1.88, 4.88], "O85": [10.08, 7.58, 5.9], "O86": [6.65, 4.38, 1.39], "O91": [6.68, 8.51, 5.08], "O101": [8.62, 7.6, 10.06], "O103": [0.6, 4.81, 6.16], "Ce110": [7.77, 6.33, 1.29]}}]}